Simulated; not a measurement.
{"formula": "Ra2CdNpO6", "space_group": "Fm-3m", "property": "Bader charges", "method": {"name": "r²SCAN+U (U = 1 eV on Np), with Bader's analysis of the density", "program": "our DFT code", "known_error": "In our tests on over 100 crystals, our DFT code's and VASP's mean charges of an element differed by 0.01 e in the median, and by about 0.3 e at most, in perchlorates, where our DFT code's match a calculation with all the electrons."}, "notes": ["A Bader charge is not an oxidation state: in a salt it's usually smaller, and in an alloy it also counts how the atoms share the space.", "Our own script averages the atoms' charges, and gives any maximum of the density on a bond between two like atoms of a non-metal or metalloid to those atoms.", "The values leave out spin–orbit coupling.", "The remaining notes are on the crystal's structure and ground state.", "Nearly all the compounds of Ra from which the hull is built are copies of like elements' compounds, so a missing competing phase is likelier than usual.", "The ground state's moments on neptunium are the spins alone, without the orbital moments that spin–orbit coupling brings. The real moments on neptunium, and their order, may be quite different, or they may vanish.", "With spin–orbit coupling a gap in r²SCAN+U is usually too narrow, so it needn't be nearer the real one than the gap without.", "r²SCAN+U can choose the wrong magnetic order, or give one to a crystal that really has none."], "values": {"mean_charges_e": {"Ra": 1.64, "Cd": 1.33, "Np": 2.74, "O": -1.23}, "mean_basin_volumes_Å3": {"Ra": 26.6, "Cd": 13.7, "Np": 13.4, "O": 14.0}}, "structure": {"cell": {"a": 8.697}, "sites": [["Ra", "8c", 0.25, 0.25, 0.25], ["Cd", "4a", 0, 0, 0], ["Np", "4b", 0.5, 0.5, 0.5], ["O", "24e", 0.2626, 0, 0]], "relaxed_in": "r²SCAN+U (U = 1 eV on Np)", "starting_structure": "a guess, made by putting other elements into another crystal's structure, with its cell estimated from like compounds, by learned potentials and a fit to DFT's volumes"}, "ground_state": {"method": "r²SCAN+U", "program": "our DFT code", "energy_above_hull_meV_per_atom": 0, "magnetic_order": "antiferromagnetic"}, "run_times": {"this_property": ["Our DFT code, r²SCAN+U single point with Bader charges (20 atoms, 108 k-points, spin-polarised): 21 s on 16 vCPUs (Intel Xeon)."]}}